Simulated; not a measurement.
{"material": "amorphous Be₂Ta₂O₇ on GaN", "family": "amorphous insulators on GaN and silicon carbide", "design": {"channel": "GaN", "host": "Ta", "guest": "Be", "share": 0.5, "nitrogen": 0}, "what": "one periodic stack of amorphous Be₂Ta₂O₇ and GaN(0001), with two interfaces", "formula": "Be22Ga120Ta22H18N120O86", "method": "Quenched from the melt with the learned potential PET-MAD, and partly relaxed in r²SCAN with the channel's inner planes held. The barriers use this stack's line-up, HSE06 edges for the channel, and dielectric-dependent PBE0 edges for the vibrating glass. The channel is two mirrored halves, whose backs are capped with hydrogen and face each other across a gap.", "check_against_measurements": {"summary": "Barriers for holes were compared with 18 photoemission values from three groups, mostly of simple oxides on GaN. A change of insulator within one group's values was 0.63 eV off, against 1.03 eV for predicting no change, but among the metal oxides alone it was hardly better than predicting no change. Barriers for electrons failed the same check (1.6 eV off, no better than no change), and oxynitrides, the interface's own dipole and the other properties are unchecked.", "properties": {"barrier for holes": {"bar": "missed, with an error in a change of 0.63 eV, where 0.5 was allowed and predicting no change gives 1.03", "least_change_taken_as_resolved": "0.65 eV"}}, "failed": {"barrier for electrons": "an error in a change of 1.63 eV, against a bar of 0.50 and 1.60 for predicting no change"}}, "known_limit": "Against 12 measured cases on GaN and SiC, ten of this method's conduction edges were within about 0.8 eV, as often high as low. MgO's was about 3 eV too low, and that of an oxide of Al and Ti 1.5 eV too high. So a change in the barrier for electrons between insulators was no better than predicting none.", "caveats": ["By our own rule, a cell is partly crystallised if its cations' strongest Bragg peak is over half a perfect crystal's. Glassy ones have 0.15 to 0.4 of it, and some lie between.", "The hybrid's gaps of these glasses can miss those of real films by about 2 eV either way. Silica's is 9.9 eV against a measured 8.9 (Afanas'ev and Stesmans, 2000), and MgO's barriers on GaN are 2.3 eV for holes and 0.1 for electrons, against a measured 1.2 and 2.8 (Supardan and colleagues, 2019)."], "against_photoemission": "This very pair wasn't compared. In the check's Ta₂O₅ on GaN, the insulator's conduction edge over the channel's valence edge is 0.78 eV above one group's measured value, and the barrier for holes is 0.44 eV above one group's measured value. This design may miss by another amount.", "quench_ps": 13.8, "partly_crystallised": false, "strongest_bragg_peak_of_the_cations": 0.204, "barriers_ev": {"electrons": 1.111, "holes": 1.934}, "r2scan_gap_at_one_k_point_ev": 2.43, "largest_force_left_ev_angstrom": 0.118, "structure_from_learned_potential": {"lattice_angstrom": [[9.567, 5.524, 0.0], [-9.567, 5.524, 0.0], [0.0, 0.0, 45.936]], "sites_fractional": [["Ga", 0.0042, 0.5013, 0.6096], ["Ga", 0.1715, 0.8336, 0.6123], ["Ga", 0.0031, 0.0055, 0.612], ["Ga", 0.1752, 0.3412, 0.613], ["Ga", 0.3364, 0.6674, 0.6094], ["Ga", 0.3385, 0.176, 0.6117], ["Ga", 0.5082, 0.5057, 0.6073], ["Ga", 0.6692, 0.8337, 0.6093], ["Ga", 0.5064, 0.001, 0.6101], ["Ga", 0.6681, 0.3303, 0.6111], ["Ga", 0.8328, 0.6675, 0.6121], ["Ga", 0.8362, 0.1689, 0.6099], ["N", 0.1703, 0.6686, 0.5959], ["N", 0.3378, 0.0052, 0.5988], ["N", 0.1701, 0.1708, 0.5977], ["N", 0.3387, 0.5039, 0.5956], ["N", 0.5021, 0.8339, 0.5958], ["N", 0.5065, 0.3359, 0.5958], ["N", 0.6737, 0.6719, 0.595], ["N", 0.8357, 0.0016, 0.5969], ["N", 0.6701, 0.1677, 0.5957], ["N", 0.8344, 0.5001, 0.5981], ["N", 0.0031, 0.8358, 0.5991], ["N", 0.0058, 0.3341, 0.5973], ["Ga", 0.1674, 0.6673, 0.554], ["Ga", 0.3338, 0.0008, 0.5553], ["Ga", 0.1673, 0.1676, 0.5551], ["Ga", 0.3332, 0.5002, 0.5539], ["Ga", 0.5001, 0.8332, 0.5539], ["Ga", 0.5008, 0.3329, 0.5539], ["Ga", 0.6679, 0.6675, 0.5535], ["Ga", 0.8338, 0.0002, 0.5544], ["Ga", 0.667, 0.1669, 0.5539], ["Ga", 0.8329, 0.4999, 0.5549], ["Ga", 0.0004, 0.8337, 0.5555], ["Ga", 0.0015, 0.3334, 0.5546], ["N", 0.0, 0.5, 0.5403], ["N", 0.1667, 0.8333, 0.5403], ["N", 0.0, 0.0, 0.5403], ["N", 0.1667, 0.3333, 0.5403], ["N", 0.3333, 0.6667, 0.5403], ["N", 0.3333, 0.1667, 0.5403], ["N", 0.5, 0.5, 0.5403], ["N", 0.6667, 0.8333, 0.5403], ["N", 0.5, 0.0, 0.5403], ["N", 0.6667, 0.3333, 0.5403], ["N", 0.8333, 0.6667, 0.5403], ["N", 0.8333, 0.1667, 0.5403], ["Ga", 0.0, 0.5, 0.4977], ["Ga", 0.1667, 0.8333, 0.4977], ["Ga", 0.0, 0.0, 0.4977], ["Ga", 0.1667, 0.3333, 0.4977], ["Ga", 0.3333, 0.6667, 0.4977], ["Ga", 0.3333, 0.1667, 0.4977], ["Ga", 0.5, 0.5, 0.4977], ["Ga", 0.6667, 0.8333, 0.4977], ["Ga", 0.5, 0.0, 0.4977], ["Ga", 0.6667, 0.3333, 0.4977], ["Ga", 0.8333, 0.6667, 0.4977], ["Ga", 0.8333, 0.1667, 0.4977], ["N", 0.1667, 0.6667, 0.4838], ["N", 0.3333, 1.0, 0.4838], ["N", 0.1667, 0.1667, 0.4838], ["N", 0.3333, 0.5, 0.4838], ["N", 0.5, 0.8333, 0.4838], ["N", 0.5, 0.3333, 0.4838], ["N", 0.6667, 0.6667, 0.4838], ["N", 0.8333, 1.0, 0.4838], ["N", 0.6667, 0.1667, 0.4838], ["N", 0.8333, 0.5, 0.4838], ["N", 0.0, 0.8333, 0.4838], ["N", 1.0, 0.3333, 0.4838], ["Ga", 0.1667, 0.6667, 0.4412], ["Ga", 0.3333, 1.0, 0.4412], ["Ga", 0.1667, 0.1667, 0.4412], ["Ga", 0.3333, 0.5, 0.4412], ["Ga", 0.5, 0.8333, 0.4412], ["Ga", 0.5, 0.3333, 0.4412], ["Ga", 0.6667, 0.6667, 0.4412], ["Ga", 0.8333, 1.0, 0.4412], ["Ga", 0.6667, 0.1667, 0.4412], ["Ga", 0.8333, 0.5, 0.4412], ["Ga", 0.0, 0.8333, 0.4412], ["Ga", 1.0, 0.3333, 0.4412], ["N", 0.0, 0.5, 0.4272], ["N", 0.1667, 0.8333, 0.4272], ["N", 0.0, 0.0, 0.4272], ["N", 0.1667, 0.3333, 0.4272], ["N", 0.3333, 0.6667, 0.4272], ["N", 0.3333, 0.1667, 0.4272], ["N", 0.5, 0.5, 0.4272], ["N", 0.6667, 0.8333, 0.4272], ["N", 0.5, 0.0, 0.4272], ["N", 0.6667, 0.3333, 0.4272], ["N", 0.8333, 0.6667, 0.4272], ["N", 0.8333, 0.1667, 0.4272], ["Ga", 0.0, 0.5, 0.3846], ["Ga", 0.1667, 0.8333, 0.3846], ["Ga", 0.0, 0.0, 0.3846], ["Ga", 0.1667, 0.3333, 0.3846], ["Ga", 0.3333, 0.6667, 0.3846], ["Ga", 0.3333, 0.1667, 0.3846], ["Ga", 0.5, 0.5, 0.3846], ["Ga", 0.6667, 0.8333, 0.3846], ["Ga", 0.5, 0.0, 0.3846], ["Ga", 0.6667, 0.3333, 0.3846], ["Ga", 0.8333, 0.6667, 0.3846], ["Ga", 0.8333, 0.1667, 0.3846], ["N", 0.1667, 0.6667, 0.3707], ["N", 0.3333, 1.0, 0.3707], ["N", 0.1667, 0.1667, 0.3707], ["N", 0.3333, 0.5, 0.3707], ["N", 0.5, 0.8333, 0.3707], ["N", 0.5, 0.3333, 0.3707], ["N", 0.6667, 0.6667, 0.3707], ["N", 0.8333, 1.0, 0.3707], ["N", 0.6667, 0.1667, 0.3707], ["N", 0.8333, 0.5, 0.3707], ["N", 0.0, 0.8333, 0.3707], ["N", 1.0, 0.3333, 0.3707], ["H", 0.3333, 1.0, 0.3485], ["H", 0.1667, 0.1667, 0.3485], ["H", 0.3333, 0.5, 0.3485], ["H", 0.5, 0.8333, 0.3485], ["H", 0.6667, 0.6667, 0.3485], ["H", 0.6667, 0.1667, 0.3485], ["H", 0.8333, 0.5, 0.3485], ["H", 0.0, 0.8333, 0.3485], ["H", 1.0, 0.3333, 0.3485], ["Ga", 0.994, 0.4968, 0.0009], ["Ga", 0.1577, 0.8262, 0.9962], ["Ga", 0.0034, 0.0016, 0.9994], ["Ga", 0.1646, 0.3331, 0.0018], ["Ga", 0.3302, 0.6659, 0.0022], ["Ga", 0.333, 0.1679, 0.9998], ["Ga", 0.4979, 0.5002, 0.9991], ["Ga", 0.6635, 0.8316, 0.9983], ["Ga", 0.4963, 0.9961, 0.0021], ["Ga", 0.6656, 0.3322, 0.0019], ["Ga", 0.8324, 0.6672, 0.0006], ["Ga", 0.8294, 0.1633, 1.0], ["N", 0.1619, 0.6653, 0.0135], ["N", 0.3253, 0.9955, 0.0122], ["N", 0.1662, 0.1668, 0.0144], ["N", 0.3322, 0.4992, 0.0146], ["N", 0.4993, 0.8316, 0.0149], ["N", 0.4988, 0.335, 0.014], ["N", 0.6637, 0.6656, 0.0132], ["N", 0.8327, 0.9967, 0.0126], ["N", 0.6646, 0.164, 0.0153], ["N", 0.83, 0.5, 0.015], ["N", 0.9998, 0.8345, 0.0142], ["N", 0.9962, 0.331, 0.0138], ["Ga", 0.1659, 0.6674, 0.0562], ["Ga", 0.3311, 0.9988, 0.0556], ["Ga", 0.1664, 0.166, 0.0566], ["Ga", 0.3339, 0.4999, 0.0568], ["Ga", 0.5009, 0.8333, 0.0568], ["Ga", 0.4998, 0.3339, 0.0564], ["Ga", 0.6662, 0.6666, 0.0559], ["Ga", 0.8333, 0.999, 0.0557], ["Ga", 0.6668, 0.1664, 0.057], ["Ga", 0.8329, 0.5004, 0.0569], ["Ga", 0.0008, 0.8338, 0.0561], ["Ga", 0.9992, 0.333, 0.0565], ["N", 0.0, 0.5, 0.0705], ["N", 0.1667, 0.8333, 0.0705], ["N", 0.0, 0.0, 0.0705], ["N", 0.1667, 0.3333, 0.0705], ["N", 0.3333, 0.6667, 0.0705], ["N", 0.3333, 0.1667, 0.0705], ["N", 0.5, 0.5, 0.0705], ["N", 0.6667, 0.8333, 0.0705], ["N", 0.5, 0.0, 0.0705], ["N", 0.6667, 0.3333, 0.0705], ["N", 0.8333, 0.6667, 0.0705], ["N", 0.8333, 0.1667, 0.0705], ["Ga", 0.0, 0.5, 0.1131], ["Ga", 0.1667, 0.8333, 0.1131], ["Ga", 0.0, 0.0, 0.1131], ["Ga", 0.1667, 0.3333, 0.1131], ["Ga", 0.3333, 0.6667, 0.1131], ["Ga", 0.3333, 0.1667, 0.1131], ["Ga", 0.5, 0.5, 0.1131], ["Ga", 0.6667, 0.8333, 0.1131], ["Ga", 0.5, 0.0, 0.1131], ["Ga", 0.6667, 0.3333, 0.1131], ["Ga", 0.8333, 0.6667, 0.1131], ["Ga", 0.8333, 0.1667, 0.1131], ["N", 0.1667, 0.6667, 0.127], ["N", 0.3333, 1.0, 0.127], ["N", 0.1667, 0.1667, 0.127], ["N", 0.3333, 0.5, 0.127], ["N", 0.5, 0.8333, 0.127], ["N", 0.5, 0.3333, 0.127], ["N", 0.6667, 0.6667, 0.127], ["N", 0.8333, 1.0, 0.127], ["N", 0.6667, 0.1667, 0.127], ["N", 0.8333, 0.5, 0.127], ["N", 0.0, 0.8333, 0.127], ["N", 1.0, 0.3333, 0.127], ["Ga", 0.1667, 0.6667, 0.1696], ["Ga", 0.3333, 1.0, 0.1696], ["Ga", 0.1667, 0.1667, 0.1696], ["Ga", 0.3333, 0.5, 0.1696], ["Ga", 0.5, 0.8333, 0.1696], ["Ga", 0.5, 0.3333, 0.1696], ["Ga", 0.6667, 0.6667, 0.1696], ["Ga", 0.8333, 1.0, 0.1696], ["Ga", 0.6667, 0.1667, 0.1696], ["Ga", 0.8333, 0.5, 0.1696], ["Ga", 0.0, 0.8333, 0.1696], ["Ga", 1.0, 0.3333, 0.1696], ["N", 0.0, 0.5, 0.1835], ["N", 0.1667, 0.8333, 0.1835], ["N", 0.0, 0.0, 0.1835], ["N", 0.1667, 0.3333, 0.1835], ["N", 0.3333, 0.6667, 0.1835], ["N", 0.3333, 0.1667, 0.1835], ["N", 0.5, 0.5, 0.1835], ["N", 0.6667, 0.8333, 0.1835], ["N", 0.5, 0.0, 0.1835], ["N", 0.6667, 0.3333, 0.1835], ["N", 0.8333, 0.6667, 0.1835], ["N", 0.8333, 0.1667, 0.1835], ["Ga", 0.0, 0.5, 0.2262], ["Ga", 0.1667, 0.8333, 0.2262], ["Ga", 0.0, 0.0, 0.2262], ["Ga", 0.1667, 0.3333, 0.2262], ["Ga", 0.3333, 0.6667, 0.2262], ["Ga", 0.3333, 0.1667, 0.2262], ["Ga", 0.5, 0.5, 0.2262], ["Ga", 0.6667, 0.8333, 0.2262], ["Ga", 0.5, 0.0, 0.2262], ["Ga", 0.6667, 0.3333, 0.2262], ["Ga", 0.8333, 0.6667, 0.2262], ["Ga", 0.8333, 0.1667, 0.2262], ["N", 0.1667, 0.6667, 0.2401], ["N", 0.3333, 1.0, 0.2401], ["N", 0.1667, 0.1667, 0.2401], ["N", 0.3333, 0.5, 0.2401], ["N", 0.5, 0.8333, 0.2401], ["N", 0.5, 0.3333, 0.2401], ["N", 0.6667, 0.6667, 0.2401], ["N", 0.8333, 1.0, 0.2401], ["N", 0.6667, 0.1667, 0.2401], ["N", 0.8333, 0.5, 0.2401], ["N", 0.0, 0.8333, 0.2401], ["N", 1.0, 0.3333, 0.2401], ["H", 0.3333, 1.0, 0.2623], ["H", 0.1667, 0.1667, 0.2623], ["H", 0.3333, 0.5, 0.2623], ["H", 0.5, 0.8333, 0.2623], ["H", 0.6667, 0.6667, 0.2623], ["H", 0.6667, 0.1667, 0.2623], ["H", 0.8333, 0.5, 0.2623], ["H", 0.0, 0.8333, 0.2623], ["H", 1.0, 0.3333, 0.2623], ["O", 0.0937, 0.602, 0.9096], ["O", 0.3366, 0.795, 0.6978], ["O", 0.2942, 0.8807, 0.8034], ["O", 0.585, 0.979, 0.7002], ["O", 0.0298, 0.6732, 0.6994], ["O", 0.8099, 0.7173, 0.7059], ["Be", 0.0473, 0.0716, 0.9294], ["O", 0.5941, 0.5839, 0.7501], ["O", 0.2088, 0.9364, 0.7196], ["O", 0.6338, 0.8092, 0.9582], ["Be", 0.0812, 0.4728, 0.8183], ["O", 0.5367, 0.5056, 0.848], ["O", 0.506, 0.154, 0.9133], ["O", 0.7931, 0.6539, 0.6514], ["O", 0.7176, 0.1385, 0.8556], ["O", 0.1763, 0.1932, 0.9116], ["O", 0.6485, 0.8076, 0.6494], ["Ta", 0.2719, 0.7577, 0.8356], ["O", 0.8547, 0.6908, 0.9611], ["Be", 0.725, 0.4098, 0.7186], ["O", 0.6475, 0.6593, 0.9076], ["O", 0.7843, 0.1481, 0.7605], ["O", 0.9952, 0.0349, 0.6513], ["O", 0.8257, 0.177, 0.6499], ["Ta", 0.9521, 0.6122, 0.935], ["O", 0.443, 0.7786, 0.9074], ["O", 0.946, 0.8104, 0.9142], ["Be", 0.4708, 0.2258, 0.8905], ["O", 0.7589, 0.295, 0.7093], ["Ta", 0.5631, 0.1187, 0.838], ["O", 0.5589, 0.7096, 0.6979], ["Be", 0.4355, 0.4262, 0.8734], ["O", 0.0843, 0.9637, 0.8127], ["O", 0.5592, 0.0593, 0.7987], ["Ta", 0.9944, 0.8034, 0.7194], ["Ta", 0.4918, 0.667, 0.7631], ["O", 0.6214, 0.4453, 0.7007], ["O", 0.9732, 0.7544, 0.7581], ["O", 0.2435, 0.6021, 0.8092], ["O", 0.959, 0.4932, 0.9615], ["Be", 0.4674, 0.3984, 0.7144], ["O", 0.7519, 0.5803, 0.7949], ["O", 0.483, 0.1377, 0.6909], ["O", 0.0291, 0.5126, 0.6489], ["O", 0.5019, 0.9986, 0.9623], ["O", 0.0098, 0.3382, 0.7425], ["Ta", 0.6518, 0.614, 0.6786], ["O", 0.3483, 0.2156, 0.9606], ["Be", 0.1403, 0.2522, 0.8813], ["Be", 0.4928, 0.2303, 0.6647], ["Be", 0.2311, 0.4101, 0.6863], ["O", 0.4854, 0.6333, 0.8035], ["O", 0.3695, 0.231, 0.6506], ["Be", 0.1594, 0.5058, 0.7344], ["O", 0.4676, 0.0085, 0.7506], ["O", 0.0327, 0.9979, 0.9593], ["Ta", 0.1816, 0.5238, 0.8889], ["O", 0.0319, 0.6577, 0.8104], ["Be", 0.6433, 0.5115, 0.911], ["O", 0.4862, 0.377, 0.9005], ["Be", 0.4982, 0.8169, 0.8755], ["Be", 0.4136, 0.0052, 0.7827], ["Ta", 0.1516, 0.6476, 0.6742], ["Be", 0.8507, 0.2372, 0.7287], ["Ta", 0.2916, 0.2332, 0.7716], ["O", 0.9955, 0.9775, 0.7146], ["O", 0.0858, 0.5335, 0.8511], ["Be", 0.9917, 0.8446, 0.9498], ["O", 0.8942, 0.0167, 0.9166], ["Ta", 0.9627, 0.9998, 0.8324], ["O", 0.337, 0.6702, 0.9624], ["Be", 0.3711, 0.3775, 0.6596], ["Ta", 0.9666, 0.2465, 0.7796], ["Ta", 0.3133, 0.3347, 0.9388], ["Ta", 0.3253, 0.4885, 0.8248], ["Be", 0.6234, 0.0186, 0.7679], ["O", 0.8911, 0.0798, 0.8065], ["O", 0.8415, 0.1334, 0.7025], ["O", 0.0562, 0.1289, 0.8594], ["O", 0.1072, 0.7954, 0.9564], ["Ta", 0.6912, 0.4978, 0.8312], ["O", 0.1757, 0.3307, 0.9617], ["O", 0.67, 0.8962, 0.8797], ["O", 0.64, 0.2756, 0.6511], ["O", 0.0654, 0.3384, 0.8916], ["Ta", 0.8032, 0.8326, 0.8962], ["O", 0.182, 0.8071, 0.6512], ["Be", 0.8277, 0.097, 0.9316], ["O", 0.4029, 0.2945, 0.7397], ["O", 0.9477, 0.4029, 0.7953], ["O", 0.1464, 0.7809, 0.857], ["O", 0.7335, 0.1221, 0.9113], ["O", 0.3896, 0.4333, 0.6925], ["O", 0.5445, 0.9902, 0.6494], ["O", 0.7801, 0.5104, 0.9158], ["O", 0.1344, 0.2553, 0.6985], ["O", 0.2326, 0.3804, 0.6505], ["O", 0.8059, 0.1502, 0.9605], ["O", 0.0969, 0.5947, 0.7514], ["Ta", 0.6227, 0.1534, 0.9412], ["O", 0.3687, 0.364, 0.8009], ["Be", 0.7134, 0.0528, 0.882], ["O", 0.3238, 0.5047, 0.914], ["Ta", 0.3894, 0.9742, 0.7138], ["O", 0.3166, 0.0842, 0.7833], ["O", 0.6498, 0.317, 0.8243], ["O", 0.3536, 0.6468, 0.8587], ["O", 0.4467, 0.165, 0.8595], ["O", 0.5814, 0.8603, 0.7625], ["Ta", 0.9585, 0.5771, 0.7744], ["Be", 0.0078, 0.6382, 0.8461], ["Be", 0.2074, 0.9555, 0.8019], ["O", 0.6612, 0.3112, 0.9624], ["O", 0.108, 0.1913, 0.7676], ["O", 0.52, 0.506, 0.647], ["O", 0.1786, 0.5154, 0.6988], ["O", 0.2847, 0.3817, 0.8625], ["O", 0.4523, 0.9054, 0.8516], ["O", 0.1307, 0.3557, 0.8132], ["Be", 0.7004, 0.5515, 0.7626], ["O", 0.8472, 0.5758, 0.8537], ["O", 0.7808, 0.4818, 0.7488], ["Ta", 0.9831, 0.0985, 0.6883], ["O", 0.4754, 0.507, 0.9575], ["Ta", 0.6903, 0.1549, 0.6771], ["Ta", 0.5092, 0.815, 0.6736], ["Ta", 0.4705, 0.6831, 0.9374], ["O", 0.8527, 0.8383, 0.8562], ["O", 0.3129, 0.5558, 0.7494], ["O", 0.3455, 0.6864, 0.6507]]}, "structure_after_r2scan": {"lattice_angstrom": [[9.567, 5.524, 0.0], [-9.567, 5.524, 0.0], [0.0, 0.0, 45.936]], "sites_fractional": [["Ga", 0.0034, 0.5008, 0.6096], ["Ga", 0.1708, 0.8328, 0.6122], ["Ga", 0.0028, 0.0049, 0.6117], ["Ga", 0.1744, 0.34, 0.6128], ["Ga", 0.3358, 0.6668, 0.6094], ["Ga", 0.3381, 0.1753, 0.6117], ["Ga", 0.5073, 0.5048, 0.6076], ["Ga", 0.6689, 0.834, 0.6092], ["Ga", 0.5061, 0.0005, 0.61], ["Ga", 0.6676, 0.3295, 0.6112], ["Ga", 0.8318, 0.667, 0.6124], ["Ga", 0.8362, 0.1683, 0.6099], ["N", 0.1698, 0.6679, 0.5959], ["N", 0.3375, 0.0045, 0.5989], ["N", 0.1702, 0.1703, 0.5976], ["N", 0.3384, 0.5034, 0.5958], ["N", 0.5015, 0.8335, 0.5958], ["N", 0.5064, 0.3357, 0.5959], ["N", 0.6728, 0.6714, 0.5953], ["N", 0.8355, 0.0014, 0.5968], ["N", 0.6701, 0.1673, 0.5959], ["N", 0.8337, 0.4999, 0.5983], ["N", 0.0023, 0.8348, 0.5991], ["N", 0.0051, 0.3339, 0.5973], ["Ga", 0.1673, 0.6672, 0.554], ["Ga", 0.3337, 0.0008, 0.5553], ["Ga", 0.1673, 0.1676, 0.555], ["Ga", 0.3332, 0.5002, 0.5539], ["Ga", 0.5, 0.8331, 0.5538], ["Ga", 0.5009, 0.333, 0.554], ["Ga", 0.6679, 0.6675, 0.5536], ["Ga", 0.8338, 0.0002, 0.5543], ["Ga", 0.6671, 0.1669, 0.5539], ["Ga", 0.8328, 0.5, 0.5549], ["Ga", 0.0002, 0.8335, 0.5555], ["Ga", 0.0014, 0.3333, 0.5546], ["N", 0.0, 0.5, 0.5403], ["N", 0.1667, 0.8333, 0.5403], ["N", 0.0, 0.0, 0.5403], ["N", 0.1667, 0.3333, 0.5403], ["N", 0.3333, 0.6667, 0.5403], ["N", 0.3333, 0.1667, 0.5403], ["N", 0.5, 0.5, 0.5403], ["N", 0.6667, 0.8333, 0.5403], ["N", 0.5, 0.0, 0.5403], ["N", 0.6667, 0.3333, 0.5403], ["N", 0.8333, 0.6667, 0.5403], ["N", 0.8333, 0.1667, 0.5403], ["Ga", 0.0, 0.5, 0.4977], ["Ga", 0.1667, 0.8333, 0.4977], ["Ga", 0.0, 0.0, 0.4977], ["Ga", 0.1667, 0.3333, 0.4977], ["Ga", 0.3333, 0.6667, 0.4977], ["Ga", 0.3333, 0.1667, 0.4977], ["Ga", 0.5, 0.5, 0.4977], ["Ga", 0.6667, 0.8333, 0.4977], ["Ga", 0.5, 0.0, 0.4977], ["Ga", 0.6667, 0.3333, 0.4977], ["Ga", 0.8333, 0.6667, 0.4977], ["Ga", 0.8333, 0.1667, 0.4977], ["N", 0.1667, 0.6667, 0.4838], ["N", 0.3333, 1.0, 0.4838], ["N", 0.1667, 0.1667, 0.4838], ["N", 0.3333, 0.5, 0.4838], ["N", 0.5, 0.8333, 0.4838], ["N", 0.5, 0.3333, 0.4838], ["N", 0.6667, 0.6667, 0.4838], ["N", 0.8333, 1.0, 0.4838], ["N", 0.6667, 0.1667, 0.4838], ["N", 0.8333, 0.5, 0.4838], ["N", 0.0, 0.8333, 0.4838], ["N", 1.0, 0.3333, 0.4838], ["Ga", 0.1667, 0.6667, 0.4412], ["Ga", 0.3333, 1.0, 0.4412], ["Ga", 0.1667, 0.1667, 0.4412], ["Ga", 0.3333, 0.5, 0.4412], ["Ga", 0.5, 0.8333, 0.4412], ["Ga", 0.5, 0.3333, 0.4412], ["Ga", 0.6667, 0.6667, 0.4412], ["Ga", 0.8333, 1.0, 0.4412], ["Ga", 0.6667, 0.1667, 0.4412], ["Ga", 0.8333, 0.5, 0.4412], ["Ga", 0.0, 0.8333, 0.4412], ["Ga", 1.0, 0.3333, 0.4412], ["N", 0.0, 0.5, 0.4272], ["N", 0.1667, 0.8333, 0.4272], ["N", 0.0, 0.0, 0.4272], ["N", 0.1667, 0.3333, 0.4272], ["N", 0.3333, 0.6667, 0.4272], ["N", 0.3333, 0.1667, 0.4272], ["N", 0.5, 0.5, 0.4272], ["N", 0.6667, 0.8333, 0.4272], ["N", 0.5, 0.0, 0.4272], ["N", 0.6667, 0.3333, 0.4272], ["N", 0.8333, 0.6667, 0.4272], ["N", 0.8333, 0.1667, 0.4272], ["Ga", 0.0, 0.5, 0.3846], ["Ga", 0.1667, 0.8333, 0.3846], ["Ga", 0.0, 0.0, 0.3846], ["Ga", 0.1667, 0.3333, 0.3846], ["Ga", 0.3333, 0.6667, 0.3846], ["Ga", 0.3333, 0.1667, 0.3846], ["Ga", 0.5, 0.5, 0.3846], ["Ga", 0.6667, 0.8333, 0.3846], ["Ga", 0.5, 0.0, 0.3846], ["Ga", 0.6667, 0.3333, 0.3846], ["Ga", 0.8333, 0.6667, 0.3846], ["Ga", 0.8333, 0.1667, 0.3846], ["N", 0.1667, 0.6667, 0.3707], ["N", 0.3333, 1.0, 0.3707], ["N", 0.1667, 0.1667, 0.3707], ["N", 0.3333, 0.5, 0.3707], ["N", 0.5, 0.8333, 0.3707], ["N", 0.5, 0.3333, 0.3707], ["N", 0.6667, 0.6667, 0.3707], ["N", 0.8333, 1.0, 0.3707], ["N", 0.6667, 0.1667, 0.3707], ["N", 0.8333, 0.5, 0.3707], ["N", 0.0, 0.8333, 0.3707], ["N", 1.0, 0.3333, 0.3707], ["H", 0.3333, 1.0, 0.3485], ["H", 0.1667, 0.1667, 0.3485], ["H", 0.3333, 0.5, 0.3485], ["H", 0.5, 0.8333, 0.3485], ["H", 0.6667, 0.6667, 0.3485], ["H", 0.6667, 0.1667, 0.3485], ["H", 0.8333, 0.5, 0.3485], ["H", 0.0, 0.8333, 0.3485], ["H", 1.0, 0.3333, 0.3485], ["Ga", 0.9928, 0.4961, 0.0013], ["Ga", 0.1565, 0.8253, 0.9963], ["Ga", 0.0026, 0.0004, 0.9997], ["Ga", 0.1634, 0.3323, 0.0017], ["Ga", 0.3296, 0.666, 0.0015], ["Ga", 0.3319, 0.1683, 0.9997], ["Ga", 0.4966, 0.4998, 0.9986], ["Ga", 0.6615, 0.8303, 0.9981], ["Ga", 0.4964, 0.9968, 0.0016], ["Ga", 0.6645, 0.3322, 0.0023], ["Ga", 0.831, 0.667, 0.0008], ["Ga", 0.8286, 0.1627, 0.0005], ["N", 0.1615, 0.6648, 0.0134], ["N", 0.325, 0.9956, 0.0118], ["N", 0.1654, 0.1665, 0.0145], ["N", 0.3313, 0.4993, 0.0142], ["N", 0.4981, 0.8317, 0.0146], ["N", 0.4978, 0.3353, 0.014], ["N", 0.662, 0.6647, 0.0131], ["N", 0.8314, 0.9953, 0.0126], ["N", 0.6639, 0.1641, 0.0154], ["N", 0.8292, 0.5001, 0.0152], ["N", 0.9993, 0.8336, 0.0143], ["N", 0.9958, 0.3308, 0.014], ["Ga", 0.166, 0.6674, 0.0561], ["Ga", 0.3311, 0.9988, 0.0555], ["Ga", 0.1664, 0.1662, 0.0566], ["Ga", 0.3338, 0.5, 0.0566], ["Ga", 0.5006, 0.8333, 0.0566], ["Ga", 0.4996, 0.3342, 0.0564], ["Ga", 0.6658, 0.6664, 0.0559], ["Ga", 0.833, 0.9987, 0.0557], ["Ga", 0.6665, 0.1663, 0.0571], ["Ga", 0.8327, 0.5005, 0.057], ["Ga", 0.0007, 0.8336, 0.0562], ["Ga", 0.9993, 0.333, 0.0566], ["N", 0.0, 0.5, 0.0705], ["N", 0.1667, 0.8333, 0.0705], ["N", 0.0, 0.0, 0.0705], ["N", 0.1667, 0.3333, 0.0705], ["N", 0.3333, 0.6667, 0.0705], ["N", 0.3333, 0.1667, 0.0705], ["N", 0.5, 0.5, 0.0705], ["N", 0.6667, 0.8333, 0.0705], ["N", 0.5, 0.0, 0.0705], ["N", 0.6667, 0.3333, 0.0705], ["N", 0.8333, 0.6667, 0.0705], ["N", 0.8333, 0.1667, 0.0705], ["Ga", 0.0, 0.5, 0.1131], ["Ga", 0.1667, 0.8333, 0.1131], ["Ga", 0.0, 0.0, 0.1131], ["Ga", 0.1667, 0.3333, 0.1131], ["Ga", 0.3333, 0.6667, 0.1131], ["Ga", 0.3333, 0.1667, 0.1131], ["Ga", 0.5, 0.5, 0.1131], ["Ga", 0.6667, 0.8333, 0.1131], ["Ga", 0.5, 0.0, 0.1131], ["Ga", 0.6667, 0.3333, 0.1131], ["Ga", 0.8333, 0.6667, 0.1131], ["Ga", 0.8333, 0.1667, 0.1131], ["N", 0.1667, 0.6667, 0.127], ["N", 0.3333, 1.0, 0.127], ["N", 0.1667, 0.1667, 0.127], ["N", 0.3333, 0.5, 0.127], ["N", 0.5, 0.8333, 0.127], ["N", 0.5, 0.3333, 0.127], ["N", 0.6667, 0.6667, 0.127], ["N", 0.8333, 1.0, 0.127], ["N", 0.6667, 0.1667, 0.127], ["N", 0.8333, 0.5, 0.127], ["N", 0.0, 0.8333, 0.127], ["N", 1.0, 0.3333, 0.127], ["Ga", 0.1667, 0.6667, 0.1696], ["Ga", 0.3333, 1.0, 0.1696], ["Ga", 0.1667, 0.1667, 0.1696], ["Ga", 0.3333, 0.5, 0.1696], ["Ga", 0.5, 0.8333, 0.1696], ["Ga", 0.5, 0.3333, 0.1696], ["Ga", 0.6667, 0.6667, 0.1696], ["Ga", 0.8333, 1.0, 0.1696], ["Ga", 0.6667, 0.1667, 0.1696], ["Ga", 0.8333, 0.5, 0.1696], ["Ga", 0.0, 0.8333, 0.1696], ["Ga", 1.0, 0.3333, 0.1696], ["N", 0.0, 0.5, 0.1835], ["N", 0.1667, 0.8333, 0.1835], ["N", 0.0, 0.0, 0.1835], ["N", 0.1667, 0.3333, 0.1835], ["N", 0.3333, 0.6667, 0.1835], ["N", 0.3333, 0.1667, 0.1835], ["N", 0.5, 0.5, 0.1835], ["N", 0.6667, 0.8333, 0.1835], ["N", 0.5, 0.0, 0.1835], ["N", 0.6667, 0.3333, 0.1835], ["N", 0.8333, 0.6667, 0.1835], ["N", 0.8333, 0.1667, 0.1835], ["Ga", 0.0, 0.5, 0.2262], ["Ga", 0.1667, 0.8333, 0.2262], ["Ga", 0.0, 0.0, 0.2262], ["Ga", 0.1667, 0.3333, 0.2262], ["Ga", 0.3333, 0.6667, 0.2262], ["Ga", 0.3333, 0.1667, 0.2262], ["Ga", 0.5, 0.5, 0.2262], ["Ga", 0.6667, 0.8333, 0.2262], ["Ga", 0.5, 0.0, 0.2262], ["Ga", 0.6667, 0.3333, 0.2262], ["Ga", 0.8333, 0.6667, 0.2262], ["Ga", 0.8333, 0.1667, 0.2262], ["N", 0.1667, 0.6667, 0.2401], ["N", 0.3333, 1.0, 0.2401], ["N", 0.1667, 0.1667, 0.2401], ["N", 0.3333, 0.5, 0.2401], ["N", 0.5, 0.8333, 0.2401], ["N", 0.5, 0.3333, 0.2401], ["N", 0.6667, 0.6667, 0.2401], ["N", 0.8333, 1.0, 0.2401], ["N", 0.6667, 0.1667, 0.2401], ["N", 0.8333, 0.5, 0.2401], ["N", 0.0, 0.8333, 0.2401], ["N", 1.0, 0.3333, 0.2401], ["H", 0.3333, 1.0, 0.2623], ["H", 0.1667, 0.1667, 0.2623], ["H", 0.3333, 0.5, 0.2623], ["H", 0.5, 0.8333, 0.2623], ["H", 0.6667, 0.6667, 0.2623], ["H", 0.6667, 0.1667, 0.2623], ["H", 0.8333, 0.5, 0.2623], ["H", 0.0, 0.8333, 0.2623], ["H", 1.0, 0.3333, 0.2623], ["O", 0.0787, 0.5858, 0.9096], ["O", 0.3331, 0.7935, 0.6978], ["O", 0.2876, 0.8691, 0.8031], ["O", 0.5804, 0.9757, 0.7006], ["O", 0.0291, 0.6727, 0.6996], ["O", 0.8041, 0.707, 0.707], ["Be", 0.0466, 0.0642, 0.9299], ["O", 0.582, 0.5745, 0.7509], ["O", 0.206, 0.9354, 0.7199], ["O", 0.6263, 0.8012, 0.9584], ["Be", 0.0599, 0.453, 0.8191], ["O", 0.5358, 0.5022, 0.8487], ["O", 0.5098, 0.1538, 0.9132], ["O", 0.7885, 0.6509, 0.6518], ["O", 0.7254, 0.1542, 0.8545], ["O", 0.176, 0.1825, 0.9117], ["O", 0.6475, 0.8124, 0.6493], ["Ta", 0.2837, 0.7542, 0.8354], ["O", 0.8519, 0.6904, 0.9613], ["Be", 0.7168, 0.4027, 0.7192], ["O", 0.6457, 0.6629, 0.9077], ["O", 0.7722, 0.1352, 0.76], ["O", 0.9946, 0.0312, 0.651], ["O", 0.8246, 0.172, 0.6502], ["Ta", 0.9471, 0.6066, 0.9358], ["O", 0.4565, 0.7844, 0.9062], ["O", 0.9464, 0.8159, 0.9144], ["Be", 0.4705, 0.2243, 0.891], ["O", 0.753, 0.2897, 0.7099], ["Ta", 0.5674, 0.1275, 0.8373], ["O", 0.5562, 0.7054, 0.6976], ["Be", 0.4307, 0.4179, 0.8729], ["O", 0.0726, 0.943, 0.8136], ["O", 0.551, 0.0553, 0.7989], ["Ta", 0.9912, 0.8007, 0.7195], ["Ta", 0.4793, 0.6565, 0.7638], ["O", 0.6134, 0.4371, 0.701], ["O", 0.9729, 0.7504, 0.7582], ["O", 0.2213, 0.5866, 0.8106], ["O", 0.9523, 0.487, 0.962], ["Be", 0.459, 0.39, 0.7145], ["O", 0.7446, 0.5835, 0.7952], ["O", 0.4803, 0.1357, 0.691], ["O", 0.0252, 0.5098, 0.6491], ["O", 0.5076, 0.0022, 0.9618], ["O", 0.0001, 0.3261, 0.7424], ["Ta", 0.6476, 0.608, 0.6792], ["O", 0.3449, 0.2168, 0.9608], ["Be", 0.1369, 0.2344, 0.881], ["Be", 0.4929, 0.2305, 0.665], ["Be", 0.2248, 0.4049, 0.6863], ["O", 0.4639, 0.6204, 0.8041], ["O", 0.3696, 0.2304, 0.6508], ["Be", 0.151, 0.4975, 0.7342], ["O", 0.4624, 0.0024, 0.7509], ["O", 0.0347, 0.9936, 0.9599], ["Ta", 0.156, 0.501, 0.8873], ["O", 0.0125, 0.6406, 0.8108], ["Be", 0.6378, 0.5117, 0.9114], ["O", 0.4842, 0.3751, 0.9006], ["Be", 0.5288, 0.8592, 0.8784], ["Be", 0.4055, 0.9993, 0.7828], ["Ta", 0.1492, 0.6453, 0.6741], ["Be", 0.8416, 0.2282, 0.7287], ["Ta", 0.2819, 0.2216, 0.7711], ["O", 0.9874, 0.9718, 0.7138], ["O", 0.042, 0.4885, 0.8521], ["Be", 0.9895, 0.8405, 0.9503], ["O", 0.8953, 0.0197, 0.9184], ["Ta", 0.9509, 0.9829, 0.8322], ["O", 0.3328, 0.6698, 0.9616], ["Be", 0.3669, 0.3745, 0.6597], ["Ta", 0.9541, 0.2327, 0.7791], ["Ta", 0.307, 0.3319, 0.9383], ["Ta", 0.3054, 0.4693, 0.825], ["Be", 0.6119, 0.0095, 0.7674], ["O", 0.8806, 0.0641, 0.8063], ["O", 0.834, 0.1267, 0.7025], ["O", 0.0452, 0.1082, 0.8599], ["O", 0.1023, 0.7876, 0.9565], ["Ta", 0.6909, 0.5009, 0.8316], ["O", 0.1692, 0.3263, 0.9614], ["O", 0.6918, 0.9267, 0.8807], ["O", 0.64, 0.2753, 0.6513], ["O", 0.0562, 0.3145, 0.8921], ["Ta", 0.8025, 0.8358, 0.8969], ["O", 0.1793, 0.8042, 0.6511], ["Be", 0.8388, 0.1114, 0.9316], ["O", 0.3954, 0.2857, 0.7396], ["O", 0.9348, 0.3884, 0.7946], ["O", 0.1497, 0.7526, 0.8574], ["O", 0.7547, 0.1508, 0.911], ["O", 0.382, 0.427, 0.6929], ["O", 0.5413, 0.9894, 0.6496], ["O", 0.7735, 0.5095, 0.917], ["O", 0.1261, 0.2507, 0.6987], ["O", 0.2279, 0.3758, 0.6506], ["O", 0.8065, 0.1514, 0.9611], ["O", 0.0872, 0.5829, 0.7516], ["Ta", 0.6291, 0.1592, 0.9413], ["O", 0.3564, 0.3508, 0.8007], ["Be", 0.7441, 0.0866, 0.8816], ["O", 0.3142, 0.5001, 0.9136], ["Ta", 0.386, 0.9721, 0.7138], ["O", 0.3047, 0.0716, 0.7835], ["O", 0.6458, 0.3192, 0.8228], ["O", 0.3198, 0.6107, 0.8585], ["O", 0.4462, 0.1611, 0.8599], ["O", 0.568, 0.8494, 0.7639], ["Ta", 0.949, 0.5687, 0.7742], ["Be", 0.9986, 0.6119, 0.8459], ["Be", 0.1956, 0.9395, 0.8012], ["O", 0.658, 0.3119, 0.9628], ["O", 0.0982, 0.1789, 0.7678], ["O", 0.5153, 0.505, 0.6475], ["O", 0.1733, 0.511, 0.6989], ["O", 0.2784, 0.3585, 0.8616], ["O", 0.4622, 0.9016, 0.8517], ["O", 0.1151, 0.339, 0.8135], ["Be", 0.6912, 0.5464, 0.7634], ["O", 0.8424, 0.5691, 0.8552], ["O", 0.7693, 0.4742, 0.7495], ["Ta", 0.9772, 0.0946, 0.6876], ["O", 0.471, 0.5047, 0.9569], ["Ta", 0.6878, 0.1515, 0.6771], ["Ta", 0.5067, 0.8131, 0.6735], ["Ta", 0.4653, 0.6788, 0.9365], ["O", 0.8364, 0.8235, 0.8564], ["O", 0.3015, 0.5448, 0.7499], ["O", 0.3428, 0.6839, 0.6507]]}, "definitions": "The barrier for holes is the channel's valence edge less the insulator's, and that for electrons is the insulator's conduction edge less the channel's. By our own rule, the glass's valence edge passes over one filled level for every 20 anions, which in oxides usually puts it 0.2 to 0.7 eV under the highest, and with nitrogen can put it further. Its conduction edge passes over up to as many empty levels that are spread over fewer than ten atoms.", "run_times": ["r²SCAN and HSE06 on the channel's crystal (4 atoms): 11 s on 16 vCPUs (Intel Xeon).", "melt, quench and vibrations of the glass with PET-MAD, 6 runs (110 atoms): 1,181 to 3,179 s each on 4 vCPUs (AMD EPYC, Intel Xeon).", "r²SCAN relaxation of the glass in the DFT code, 6 runs (110 atoms): 138 to 606 s each on 16 vCPUs (AMD EPYC, Intel Xeon).", "levels of the glass in the DFT code, once with HSE06 and twice with dielectric-dependent PBE0, 6 runs (110 atoms): 315 to 373 s each on 16 vCPUs (AMD EPYC, Intel Xeon).", "melt and quench of the insulator on the channel with PET-MAD, 10 runs (298 atoms): 707 to 2,955 s each on 16 vCPUs (AMD EPYC, Intel Xeon).", "r²SCAN relaxation of the stack in the DFT code, 10 runs (388 atoms): 319 to 701 s each on 16 vCPUs (AMD EPYC, Intel Xeon)."]}